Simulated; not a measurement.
{"property": "XPS core-level shifts at a defect", "host": "monoclinic HfO₂", "formula": "HfO2", "space_group": "P2_1/c", "defect": "an interstitial O", "symbol": "O_i(0)", "charge": 0, "series": ["Core-level shifts of the host's atoms around native defects in monoclinic HfO₂"], "method": "Every value is calculated by DFT, and not measured, in the plane-wave PAW program VASP 6.6.1. The cell has 144 sites, on a lattice from r²SCAN in our DFT code, with one mean-value k-point, a cutoff of 410 eV and the PAW files Hf_sv_GW and O. The start is the lowest state of this charge in an earlier search of many sites, shapes and spins, in r²SCAN and HSE06. Its relaxation is in the meta-GGA r²SCAN, as a closed shell. That state's bonds, charges and core levels are used to choose at most three atoms, within 5.5 Å of the defect. On that structure, r²SCAN, the screened hybrid HSE06 and the GGA PBEsol give each one's binding energy as the difference of two total energies (ΔSCF), without and with a whole core hole. Its electron leaves the cell, the valence electrons relax, and the atoms and the other core electrons are held. The hole has no spin, and there is no spin–orbit coupling. Such an energy holds a constant of the PAW file, so only its shift is given, from a reference in the same supercell. Our own code aligns each cell with the perfect one by its far atoms' core levels, and takes out the potential of a charged defect's images, as Kumagai and Oba's point charges (Phys. Rev. B 89, 195205) in the crystal's calculated static permittivity. Bader charges are from critic2, with the smooth valence density summed in the whole density's basins, so they can differ from all-electron ones. The warm-ups start from neutral atoms' density, which in a charged cell draws a harmless warning from VASP's mixer (BRMIX).", "definitions": "A positive shift is to a higher binding energy. It's that between two peaks of one sample, with one Fermi level, in the limit of few defects. A defect that moves the Fermi level also moves all the peaks together, which isn't counted. A charged defect's own potential is counted, with no screening by free carriers or by a nearby defect of the other sign. The initial-state part is from the Kohn–Sham core level in the ground state, and the screening part is the rest, which is negative where the electrons screen the hole better than at the reference. The final state is the one that an SCF with a closed shell reached, and there are no satellites, widths or intensities. Few atoms lie beside a dilute defect, so a shift doesn't show that its peak could be seen. A small v is a vacancy.", "lab_check": "This method missed its lab check, whose mark was a mean miss of 25%. On 36 shifts of a host's atom with one or two known bonds changed, r²SCAN's mean miss was 0.63 eV, or 56% of the measured shifts' mean size (59% in HSE06 and 52% in PBEsol). Of the 34 that were measured at 0.3 eV or more, it gave 33 the right sign and 1 almost no shift, but it gave the smaller shift of Si–H in silicon the wrong sign. All are lines of O, C, Si, Ge or As, so no metal's line was checked, and none was measured at a lone defect in a bulk crystal. They are of the same bond at a surface, at an interface or in a film, where its strain, screening and charge differ. Our shift was too large in 13 of the 14 where our defect was charged (mostly O–H), and too small in 15 of the 22 where it was neutral. On 6 shifts between two forms of a guest, mostly in heavily doped or implanted samples, r²SCAN's mean miss was 2.55 eV (89%), with every sign right. Most of that miss is from two shifts in SiO₂ between forms of opposite charge, which it made about 2.5 times too large.", "known_error": "In our tests in r²SCAN, a cell about twice as large moved 35 shifts at 16 charged defects by a mean 0.02 eV (1.5% of their mean size) and at most 0.08, and 12 shifts at 6 neutral ones by a mean 0.04 eV (6%) and at most 0.15, at a deep defect in silicon. A cutoff of 600 eV with harder PAW files for the light elements moved 20 shifts by a mean 0.01 eV (0.7%). Like atoms' core levels in the perfect cells differ by up to 0.04 eV, and mostly by under 0.01, so a shift of under 0.1 eV means little. Searching 61 defects again, with three times the random moves, found a lower state at 7 of their 183 stable charges (4%).", "notes": ["In our tests on a few gas molecules, this PAW file for Hf, with its frozen core, made Hf 4f shifts from the HfO₂ molecule's line about 0.3 eV (19%) larger than all-electron ΔSCF's in PySCF."], "lines": [{"line": "O 1s", "atom": "O1", "which": "part of the defect itself, on no site of O's own or sharing one", "neighbours_in_r²SCAN": "1 O at 1.49 Å and 3 Hf at 2.18 to 2.46 Å", "Bader_charge_in_r²SCAN_e": -0.71, "against": "the mean line of O's sites in the perfect crystal", "shift_eV": {"r²SCAN": 2.15, "HSE06": 2.29, "PBEsol": 2.06}, "agreement_between_methods": "The three methods agree on the sign. They span 0.23 eV, or 11% of their mean size.", "parts_in_r²SCAN_eV": {"initial_state": 2.23, "screening": -0.08}, "alignment_and_images_included_in_r²SCAN_eV": 0.06, "reference_sites_in_r²SCAN": [{"share": 0.5, "neighbours": "4 Hf at 2.14 to 2.25 Å", "Bader_charge_e": -1.35, "shift_from_the_mean_eV": 0.24}, {"share": 0.5, "neighbours": "3 Hf at 2.04 to 2.14 Å", "Bader_charge_e": -1.29, "shift_from_the_mean_eV": -0.24}]}, {"line": "Hf 4f", "atom": "Hf3", "which": "the Hf whose bonds the defect changes most, or one of several such, which is on or near a site of its own, 2.2 Å from the nearest part of the defect", "neighbours_in_r²SCAN": "8 O at 2.07 to 2.29 Å", "Bader_charge_in_r²SCAN_e": 2.65, "against": "the line of Hf in the perfect crystal", "shift_eV": {"r²SCAN": 0.26, "HSE06": 0.28, "PBEsol": 0.23}, "agreement_between_methods": "The three methods agree on the sign. They span 0.05 eV, or 19% of their mean size.", "parts_in_r²SCAN_eV": {"initial_state": 0.3, "screening": -0.04}, "alignment_and_images_included_in_r²SCAN_eV": 0.06, "reference_sites_in_r²SCAN": [{"neighbours": "7 O at 2.04 to 2.25 Å", "Bader_charge_e": 2.65}]}, {"line": "O 1s", "atom": "O2", "which": "of the O at and around the defect, the one with the largest initial-state shift, which is bonded to the defect's own O", "neighbours_in_r²SCAN": "1 O at 1.49 Å and 3 Hf at 2.15 to 2.28 Å", "Bader_charge_in_r²SCAN_e": -0.71, "against": "the line of O on the same kind of site in the perfect crystal", "note": "With the hole the lowest empty level lies only 0.19 eV in PBEsol above the highest filled one, at this k-point. So some charge may have fallen towards that hole, or another final state may lie close by, and this shift is less sure.", "shift_eV": {"r²SCAN": 2.63, "HSE06": 2.77, "PBEsol": 2.54}, "shift_from_the_mean_line_of_all_its_sites_eV": {"r²SCAN": 2.38, "HSE06": 2.51, "PBEsol": 2.3}, "agreement_between_methods": "The three methods agree on the sign. They span 0.23 eV, or 9% of their mean size.", "parts_in_r²SCAN_eV": {"initial_state": 2.6, "screening": 0.03}, "alignment_and_images_included_in_r²SCAN_eV": 0.06, "reference_sites_in_r²SCAN": [{"share": 0.5, "neighbours": "4 Hf at 2.14 to 2.25 Å", "Bader_charge_e": -1.35, "shift_from_the_mean_eV": 0.24}, {"is_this_atom's": true, "share": 0.5, "neighbours": "3 Hf at 2.04 to 2.14 Å", "Bader_charge_e": -1.29, "shift_from_the_mean_eV": -0.24}]}], "structure_in_r²SCAN": {"shape": "One O lies 0.78 Å from a 3-fold site of O, with 1 O at 1.49 Å and 3 Hf at 2.18 to 2.46 Å. The site of O that holds O and O is of kind 2 of 2, which has 3 Hf at 2.04 to 2.14 Å in the perfect crystal.", "largest_force_eV_per_Å": 0.02, "triplet_above_the_closed_shell_at_this_structure_and_k_point_eV": 3.72, "nearest_and_most_shifted_atoms": {"columns": "atom, x, y and z (Å from the defect's middle), Bader charge (e), and initial-state shift (eV; Hf 4f and O 1s) from its own site in the perfect crystal, or for one of the defect's own atoms from its reference", "rows": ["O1 0.000 0.000 0.000 -0.71 +2.23", "O2 -0.641 1.039 0.854 -0.71 +2.60", "Hf3 -2.085 -0.600 0.210 +2.65 +0.30", "Hf4 0.866 2.074 -0.285 +2.65 +0.20", "Hf5 0.409 -0.142 2.423 +2.65 +0.26", "O6 -0.992 -2.234 -0.447 -1.28 -0.12", "O7 1.929 0.969 1.415 -1.35 +0.09", "O8 1.502 -1.749 1.236 -1.35 -0.08", "O9 0.122 1.451 -2.183 -1.29 -0.04", "O10 -1.298 -1.216 2.077 -1.29 +0.10", "O11 1.884 -1.611 -1.393 -1.35 +0.02", "O12 2.429 0.910 -1.210 -1.35 -0.02", "O13 -2.687 0.903 -1.172 -1.36 +0.06", "Hf14 3.021 -0.577 0.231 +2.65 +0.04", "Hf15 1.253 -0.133 -2.817 +2.65 +0.05", "Hf16 0.811 -3.184 -0.197 +2.65 +0.03", "O17 -0.833 1.287 3.245 -1.28 -0.10", "O18 1.922 3.570 -1.418 -1.35 +0.13"]}, "primitive_cell_Å": ["5.1136 0.0000 -0.0068", "0.0000 5.1816 0.0000", "-0.8647 0.0000 5.2237"], "supercell_matrix": [[-1, 2, -1], [1, 2, 1], [2, -1, -1]], "nearest_image_Å": 12.4}, "run_times": ["r²SCAN relaxation in VASP, with core levels and a triplet's single point (145 atoms): 668 s on 16 vCPUs (AMD EPYC).", "r²SCAN relaxation of the perfect cell in VASP, with core levels and Bader charges (144 atoms): 341 s on 16 vCPUs (AMD EPYC).", "r²SCAN single point in VASP, and its Bader charges in critic2, 2 runs (144 to 145 atoms): 174 to 274 s each on 16 vCPUs (AMD EPYC, Intel Xeon).", "r²SCAN single points without a core hole and with each, in VASP, from a semilocal warm-up, 3 runs (144 to 145 atoms): 580 to 1,012 s each on 16 vCPUs (AMD EPYC, Intel Xeon).", "HSE06 single point without a core hole, in VASP, from a semilocal warm-up, 2 runs (144 to 145 atoms): 1,096 to 1,844 s each on 16 vCPUs (AMD EPYC, Intel Xeon).", "HSE06 single point with a core hole, in VASP, from a semilocal warm-up, 6 runs (144 to 145 atoms): 1,254 to 2,615 s each on 16 vCPUs (AMD EPYC, Intel Xeon).", "PBEsol single points without a core hole and with each, in VASP, from a semilocal warm-up, 3 runs (144 to 145 atoms): 370 to 1,138 s each on 16 vCPUs (AMD EPYC, Intel Xeon).", "PBEsol single point without a core hole, in VASP, from a semilocal warm-up (144 atoms): 222 s on 16 vCPUs (AMD EPYC)."]}